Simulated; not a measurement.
{"formula": "Si2CN4", "space_group": "Aea2", "property": "a dopant's or impurity's charge states, levels and formation energy", "of": {"defect": "Ca on Si's site"}, "series": ["Guests on Si's site in Si2CN4 (Aea2)", "Ca on Si's site in different crystals"], "results": {"r²SCAN": {"method": {"name": "r²SCAN supercell at one k-point, searched from several starting structures in PBEsol, corrected for its size, and set against HSE06's band edges, with the energies of the states that are stable or nearly so from a larger supercell of 168 atoms", "program": "VASP 6.6.1 for the supercells and the alignment of the band edges, and our DFT code for the host's permittivities, gap in HSE06 and competing phases, with our own scripts for the search, the relaxations and the size correction", "known_error": "As it's run here, against 16 measured levels of s and p elements on a site (12 in Si or Ge), this method was 0.09 eV off on average, or 7% of the gap (34% at worst), where guessing mid-gap is 31% off. That passed our mark. It gave no value for 2 more. The tests of the method as it's run here weren't blind: the calculation, and our rules for which values count, were refined after results on those cases had been seen, though nothing was fitted to them. Localised holes have come out as much as 0.8 eV too deep, which for Zn in Ga₂O₃ was 108% of the measured depth. Formation energies were checked only for 8 interstitial 3d metals in Si, and were 0.43 eV (16%) from measured ones on average, and mostly too low.", "formation_energies": "They are VASP's, all lowered by 0.06 eV, which is our DFT code's difference from it on single points at a charge of −2, each with its own elements. That is because VASP's PAW files here are lighter."}, "values": {"host_band_gap_in_HSE06_eV": 5.77, "stable_charges": null, "transition_levels": [{"charges": "0/-1", "above_valence_band_eV": null, "below_conduction_band_eV": null}, {"charges": "-1/-2", "rests_on": "the carrier's orbital in the distorted cell without it, which avoids self-interaction", "above_valence_band_eV": 2.32, "below_conduction_band_eV": 3.45, "kind": "hole localised at the defect"}], "formation_energy_with_fermi_level_at_valence_band_top_eV": {"0": null, "-1": 6.49, "-2": 8.81}, "formation_energy_with_fermi_level_in_mid_gap_eV": 3.04, "growth_for_these_energies": {"chemical_potentials_from_elements_at_0_K_eV": {"Ca": -4.06, "Si": -2.98}, "in_equilibrium_with": ["the phases into which the crystal would decompose, in its place", "elemental C", "solid CaCN₂ from the Materials Project", "solid Si₃N₄ from the Materials Project"]}, "unpaired_electrons": {"-1": 1, "-2": 0}, "capture_of_a_carrier": {"charge_before": -1, "captures": "electron", "zero_phonon_line_eV": 3.45, "relaxation_energy_eV": 0.68, "mean_phonon_energy_meV": 97, "huang_rhys_factor": 7.0, "classical_barrier_to_nonradiative_capture_eV": 2.85, "emission_peak_if_radiative_eV": 2.78, "emission_width_at_300_K_eV": 0.62}}, "bader_charges": {"method": "Bader's partition of r²SCAN's density in our DFT code, on VASP's structures and spins, in units of e. They are usually much smaller than formal charges.", "by_the_cell's_charge": {"+4": {"guest": 1.66, "atom_that_it_replaces": 3.25, "nearest_neighbours": [{"element": "C", "count": 2, "mean_charge": 1.85, "in_the_perfect_crystal": 1.94}, {"element": "N", "count": 5, "mean_charge": -1.89, "in_the_perfect_crystal": -1.93}]}, "+1": {"guest": 1.6, "atom_that_it_replaces": 3.25, "nearest_neighbours": [{"element": "C", "count": 1, "mean_charge": 1.64, "in_the_perfect_crystal": 1.94}, {"element": "N", "count": 7, "mean_charge": -1.81, "in_the_perfect_crystal": -2.07}]}, "−2": {"guest": 1.55, "atom_that_it_replaces": 3.25, "nearest_neighbours": [{"element": "C", "count": 1, "mean_charge": 1.6, "in_the_perfect_crystal": 1.94}, {"element": "N", "count": 4, "mean_charge": -2.11, "in_the_perfect_crystal": -2.26}]}}}, "second_code": {"method": "Our DFT code repeated the stable states in r²SCAN as single points on VASP's structures and spins, with its own PAW files and its own energies of the elements. It then searched each for a lower electronic state, with the spin free and the atoms held. The structures, the band edges, any change in a larger supercell and any hydrogen-like estimate are taken from the first calculation, so those aren't checked. For a localised carrier only the closed shell at its structure was repeated, since its energy is taken from that.", "levels_above_valence_band": {"(−1/−2)": {"VASP_eV": 2.32, "dft_eV": 2.33, "difference_as_percent_of_the_gap": 0.1}}, "formation_energy_from_the_elements_in_mid_gap": {"VASP_eV": 2.01, "dft_eV": 1.95, "difference_as_percent": -3.2}, "search_by_charge": {"+4": "It found no state more than 0.05 eV lower.", "+1": "It found no state more than 0.05 eV lower.", "−2": "It found no state more than 0.05 eV lower."}}}, "HSE06": {"method": {"name": "HSE06 supercell at one k-point, with the atoms relaxed from where r²SCAN left them after a search in PBEsol, and corrected for its size, with r²SCAN's changes of energy in a larger supercell of 168 atoms", "program": "Our DFT code, after the semilocal runs in VASP 6.6.1, with our own scripts for the search, the relaxations and the size correction", "known_error": "As it's run here, against 18 measured levels of s and p elements on a site (13 in Si or Ge), this method was 0.08 eV off on average, or 9% of the gap (36% at worst), and mostly too high, where guessing mid-gap is 32% off. That passed our mark. The tests of the method as it's run here weren't blind: the calculation, and our rules for which values count, were refined after results on those cases had been seen, though nothing was fitted to them. It usually binds a localised hole less deeply than the study in r²SCAN does."}, "values": {"host_band_gap_eV": 5.78, "stable_charges": [4, 1, 0, -1, -2], "transition_levels": [{"charges": "+4/+1", "above_valence_band_eV": 0.56, "below_conduction_band_eV": 5.23}, {"charges": "+1/0", "above_valence_band_eV": 1.04, "below_conduction_band_eV": 4.74}, {"charges": "0/-1", "above_valence_band_eV": 1.24, "below_conduction_band_eV": 4.54}, {"charges": "-1/-2", "above_valence_band_eV": 1.68, "below_conduction_band_eV": 4.11}], "capture_of_a_carrier": {"charge_before": -1, "captures": "electron", "zero_phonon_line_eV": 4.11, "relaxation_energy_eV": 1.13, "mean_phonon_energy_meV": 91, "huang_rhys_factor": null, "classical_barrier_to_nonradiative_capture_eV": 1.95, "emission_peak_if_radiative_eV": 2.97, "emission_width_at_300_K_eV": 0.78}}}, "DD-RSH-CAM": {"method": {"name": "DD-RSH-CAM supercell at one k-point, with the atoms relaxed from where r²SCAN left them after a search in PBEsol, and from its own state with a further hole, and corrected for its size, with r²SCAN's changes of energy in a larger supercell of 168 atoms", "program": "Our DFT code, after the semilocal runs in VASP 6.6.1, with our own scripts for the search, the relaxations and the size correction", "known_error": "As it's run here, against 16 measured levels of s and p elements on a site (13 in Si or Ge), this method was 0.10 eV off on average, or 10% of the gap (42% at worst), and mostly too high, where guessing mid-gap is 31% off. That passed our mark. It gave no value for 2 more. The tests of the method as it's run here weren't blind: the calculation, and our rules for which values count, were refined after results on those cases had been seen, though nothing was fitted to them. Localised holes have come out over 1 eV too deep, which for Li in MgO is over 150% of the measured depth."}, "values": {"host_band_gap_eV": 7.46, "stable_charges": [4, 1, 0, -1, -2], "further_charges_may_be_stable": true, "transition_levels": [{"charges": "+4/+1", "above_valence_band_eV": 1.27, "below_conduction_band_eV": 6.19}, {"charges": "+1/0", "above_valence_band_eV": 1.42, "below_conduction_band_eV": 6.03}, {"charges": "0/-1", "above_valence_band_eV": 2.26, "below_conduction_band_eV": 5.2}, {"charges": "-1/-2", "above_valence_band_eV": 2.67, "below_conduction_band_eV": 4.79}], "capture_of_a_carrier": {"charge_before": -1, "captures": "electron", "zero_phonon_line_eV": 4.79, "relaxation_energy_eV": 1.29, "mean_phonon_energy_meV": 97, "huang_rhys_factor": null, "classical_barrier_to_nonradiative_capture_eV": 2.35, "emission_peak_if_radiative_eV": 3.49, "emission_width_at_300_K_eV": 0.85}}}}, "agreement": "The functionals HSE06 and DD-RSH-CAM agree that this defect can turn positive (a donor level) or negative (an acceptor level), and that it is stable at a charge of +4, +1, 0, −1 and −2. A level counts here however deep it is, and needn't dope the crystal. Further charges may be stable in DD-RSH-CAM. The defect has no settled list of charges in r²SCAN. Of the levels that can be compared, (−1/−2) differs most: r²SCAN, HSE06 and DD-RSH-CAM put it 40%, 29% and 36% of the way up their gaps, and differ by 11% of the gap. Levels that aren't settled in r²SCAN are left out of this comparison, and may differ more. These results aren't independent: the hybrids start from r²SCAN's structures and spins, from each other's, or from their own with a further hole, and try no other charge, and r²SCAN takes HSE06's band edges. At a charge of +1 their spins differ, with a net moment of 1 μB in r²SCAN, 1 μB in HSE06 and 3 μB in DD-RSH-CAM.", "formation_energy_from_the_elements_in_mid_gap": {"about": "The guest comes from its element at 0 K, and any atom that it replaces returns to its own, so no compound limits their chemical potentials. The Fermi level is in the middle of HSE06's gap, and each method has its own lowest charge there. The elements have r²SCAN's structures and magnetic orders in each method, but for weak moments and moves worth under 0.05 eV, and any change that r²SCAN found in a larger supercell is added in each, unless the notes on HSE06 say otherwise. Unless it's noted otherwise, the r²SCAN and rev-vdW-DF2 values are VASP's, shifted by our DFT code's difference from it on single points in r²SCAN. The HSE06 value comes from the same code and supercells as its levels, with no dispersion forces. The rev-vdW-DF2 value comes from single points in VASP on r²SCAN's structures and spins, at each charge within 0.5 eV of the lowest in r²SCAN. HSE06's and rev-vdW-DF2's formation energies haven't been checked against measurements.", "r²SCAN": {"program": "VASP, shifted towards our DFT code", "charge": -2, "energy_eV": 1.95}, "HSE06": {"program": "our DFT code", "charge": -2, "energy_eV": 2.21, "by_charge_with_fermi_level_at_valence_band_top_eV": {"+4": 2.37, "+1": 4.03, "0": 5.07, "−1": 6.32, "−2": 7.99}}, "rev-vdW-DF2": {"program": "VASP, shifted towards our DFT code", "charge": -2, "energy_eV": 1.5}, "agreement": {"on_the_sign": "they agree", "spread_eV": 0.71, "spread_as_percent_of_the_mean_size": 38}}, "explaining_quantities": {"about": "These are for the first supercell, and the charges that came out stable, except those whose energy is only an estimate. Each functional relaxes from the last one's structure, and stops once it's predicted to gain under 8 meV more (16 in r²SCAN, after its first step), so distances may be a few hundredths of an Å off its own minimum, or still the last one's. One k-point can split bonds that should be equal, by as much as 6% for a soft centre in a narrow gap, and so a splitting of that size doesn't show a real distortion. A guest's move off its site may be false too. Orbitals are Kohn–Sham ones at the supercell's one k-point, which misses the band edges, and count from that functional's own valence-band top with no correction for the cell's charge, so they aren't transition levels. The nearest atoms needn't all be bonded.", "host_band_edges_on_r²SCAN's_structure_with_the_mean_potentials_aligned": {"r²SCAN": {"valence_band_top_eV": 0.0, "conduction_band_bottom_eV": 4.94}, "HSE06": {"valence_band_top_eV": -0.61, "conduction_band_bottom_eV": 5.17}}, "host_static_permittivity_in_r²SCAN_principal_values": [5.0, 5.1, 8.9], "r²SCAN": {"moments_and_shares": "within VASP's atomic spheres", "nearest_atoms_of_the_replaced_atom_Å": {"N": [1.69, 1.72, 1.73, 1.73]}, "by_charge": {"+4": {"is_settled": false, "nearest_atoms_Å": {"N": [2.43, 2.51, 2.55, 2.66, 2.79], "C": [2.68, 2.81]}, "guest_off_its_site_Å": 3.6, "largest_move_of_a_host_atom_Å": 1.74, "the_cell's_moment_μB": 0, "highest_filled_orbital": {"eV": 0.21, "percent_on_the_guest": 0}, "lowest_empty_orbital": {"eV": 2.68, "percent_on_the_guest": 0}}, "+1": {"is_settled": false, "nearest_atoms_Å": {"N": [2.33, 2.47, 2.61, 2.65, 2.66, 2.66, 2.83], "C": [2.59], "Si": [2.87]}, "guest_off_its_site_Å": 1.86, "largest_move_of_a_host_atom_Å": 1.51, "the_cell's_moment_μB": 1, "moment_on_the_guest_μB": -0.01, "highest_filled_orbital": {"eV": 0.15, "percent_on_the_guest": 1}, "lowest_empty_orbital": {"eV": 1.08, "percent_on_the_guest": 0}}, "-1": {"is_settled": false, "nearest_atoms_Å": {"N": [2.22, 2.26, 2.27, 2.5]}, "guest_off_its_site_Å": 0.78, "largest_move_of_a_host_atom_Å": 1.82, "percent_of_the_trapped_carrier_on_the_guest": 0}, "-2": {"is_settled": false, "nearest_atoms_Å": {"N": [2.25, 2.29, 2.31, 2.36], "C": [2.67]}, "guest_off_its_site_Å": 0.85, "largest_move_of_a_host_atom_Å": 1.74, "the_cell's_moment_μB": 0, "highest_filled_orbital": {"eV": 0.51, "percent_on_the_guest": 0}, "lowest_empty_orbital": {"eV": 5.12, "percent_on_the_guest": 0}}}}, "HSE06": {"moments_and_shares": "Hirshfeld's and Voronoi's, in our DFT code", "nearest_atoms_of_the_replaced_atom_Å": {"N": [1.69, 1.72, 1.73, 1.73]}, "by_charge": {"+4": {"nearest_atoms_Å": {"N": [2.42, 2.49, 2.56, 2.67, 2.75], "C": [2.67, 2.81]}, "guest_off_its_site_Å": 3.58, "largest_move_of_a_host_atom_Å": 1.75, "the_cell's_moment_μB": 0, "highest_filled_orbital": {"eV": 0.24, "percent_on_the_guest": 0}, "lowest_empty_orbital": {"eV": 3.86, "percent_on_the_guest": 1}}, "+1": {"nearest_atoms_Å": {"N": [2.33, 2.48, 2.61, 2.65, 2.67, 2.68, 2.87], "C": [2.6], "Si": [2.89]}, "guest_off_its_site_Å": 1.84, "largest_move_of_a_host_atom_Å": 1.5, "the_cell's_moment_μB": 1, "moment_on_the_guest_μB": 0.0, "highest_filled_orbital": {"eV": 0.19, "percent_on_the_guest": 1}, "lowest_empty_orbital": {"eV": 2.04, "percent_on_the_guest": 0}}, "0": {"nearest_atoms_Å": {"N": [2.26, 2.42, 2.47, 2.48, 2.64], "C": [2.51]}, "guest_off_its_site_Å": 1.19, "largest_move_of_a_host_atom_Å": 1.77, "the_cell's_moment_μB": 2, "moment_on_the_guest_μB": 0.02, "highest_filled_orbital": {"eV": 0.48, "percent_on_the_guest": 1}, "lowest_empty_orbital": {"eV": 1.43, "percent_on_the_guest": 1}}, "-1": {"nearest_atoms_Å": {"N": [2.26, 2.31, 2.41, 2.44, 2.71], "C": [2.55]}, "guest_off_its_site_Å": 1.07, "largest_move_of_a_host_atom_Å": 1.77, "the_cell's_moment_μB": 1, "moment_on_the_guest_μB": 0.01, "highest_filled_orbital": {"eV": 0.5, "percent_on_the_guest": 1}, "lowest_empty_orbital": {"eV": 1.81, "percent_on_the_guest": 0}}, "-2": {"nearest_atoms_Å": {"N": [2.25, 2.28, 2.3, 2.34], "C": [2.67]}, "guest_off_its_site_Å": 0.82, "largest_move_of_a_host_atom_Å": 1.7, "the_cell's_moment_μB": 0, "highest_filled_orbital": {"eV": 0.52, "percent_on_the_guest": 1}, "lowest_empty_orbital": {"eV": 5.99, "percent_on_the_guest": 0}}}}, "DD-RSH-CAM": {"moments_and_shares": "Hirshfeld's and Voronoi's, in our DFT code", "nearest_atoms_of_the_replaced_atom_Å": {"N": [1.69, 1.72, 1.73, 1.73]}, "by_charge": {"+4": {"nearest_atoms_Å": {"N": [2.43, 2.48, 2.56, 2.7, 2.75], "C": [2.66, 2.78, 3.02]}, "guest_off_its_site_Å": 3.56, "largest_move_of_a_host_atom_Å": 1.77, "the_cell's_moment_μB": 0, "highest_filled_orbital": {"eV": 0.23, "percent_on_the_guest": 0}, "lowest_empty_orbital": {"eV": 5.65, "percent_on_the_guest": 1}}, "+1": {"nearest_atoms_Å": {"N": [2.31, 2.35, 2.46, 2.49, 2.69], "C": [2.51]}, "guest_off_its_site_Å": 1.13, "largest_move_of_a_host_atom_Å": 1.74, "the_cell's_moment_μB": 3, "moment_on_the_guest_μB": 0.04, "highest_filled_orbital": {"eV": 0.53, "percent_on_the_guest": 1}, "lowest_empty_orbital": {"eV": 3.12, "percent_on_the_guest": 2}}, "0": {"nearest_atoms_Å": {"N": [2.24, 2.37, 2.47, 2.49, 2.69], "C": [2.55]}, "guest_off_its_site_Å": 1.11, "largest_move_of_a_host_atom_Å": 1.7, "the_cell's_moment_μB": 2, "moment_on_the_guest_μB": 0.02, "highest_filled_orbital": {"eV": 0.52, "percent_on_the_guest": 1}, "lowest_empty_orbital": {"eV": 3.46, "percent_on_the_guest": 1}}, "-1": {"nearest_atoms_Å": {"N": [2.24, 2.28, 2.36, 2.45, 2.78], "C": [2.61]}, "guest_off_its_site_Å": 0.97, "largest_move_of_a_host_atom_Å": 1.7, "the_cell's_moment_μB": 1, "moment_on_the_guest_μB": 0.01, "highest_filled_orbital": {"eV": 0.54, "percent_on_the_guest": 1}, "lowest_empty_orbital": {"eV": 3.89, "percent_on_the_guest": 1}}, "-2": {"nearest_atoms_Å": {"N": [2.23, 2.27, 2.28, 2.32], "C": [2.75]}, "guest_off_its_site_Å": 0.73, "largest_move_of_a_host_atom_Å": 1.62, "the_cell's_moment_μB": 0, "highest_filled_orbital": {"eV": 0.58, "percent_on_the_guest": 1}, "lowest_empty_orbital": {"eV": 7.66, "percent_on_the_guest": 0}}}}}, "structure": {"host": {"relaxed_in": "r²SCAN", "relaxed_by": "our DFT code", "cell": {"a": 5.467, "b": 13.926, "c": 4.85}, "sites": [["Si", "8b", 0.097, 0.2023, 0], ["C", "4a", 0, 0, 0.0491], ["N", "8b", 0.0282, 0.0856, 0.0553], ["N", "8b", 0.1257, 0.228, 0.6543]], "starting_structure": "a calculated one from the Materials Project"}, "defect_in_r²SCAN": {"supercell_vectors_Å": [[10.935, 0.0, 0.0], [5.467, -6.963, -7.274], [5.467, 6.963, -7.274]], "the_16_nearest_atoms_from_the_guest_by_charge_Å": {"+4, not settled": [["N", -0.44, 0.52, -2.34], ["N", -0.48, 0.7, 2.36], ["N", 2.17, -1.34, 0.11], ["N", -2.61, 0.51, 0.06], ["C", -0.41, -0.5, 2.6], ["N", -0.99, 2.57, 0.42], ["C", -0.49, -0.67, -2.69], ["C", 2.97, -0.47, 0.58], ["C", -3.09, -0.63, -0.02], ["N", -0.26, -1.69, 2.68], ["Si", -0.95, 2.36, 2.16], ["Si", -2.57, 2.18, -0.29], ["N", -0.52, -1.85, -2.85], ["N", 0.21, -3.46, 0.48], ["Si", 1.78, -3.09, -0.27], ["Si", -0.95, 2.12, -2.77]], "+1, not settled": [["N", -0.67, 2.21, -0.36], ["N", 0.23, -0.18, -2.46], ["C", 0.21, -1.39, -2.18], ["N", -2.34, -0.29, 1.12], ["N", 2.12, 1.52, -0.48], ["N", 2.29, -0.48, 1.27], ["N", 0.76, 1.66, 1.93], ["N", 0.04, -2.41, -1.48], ["Si", 2.29, 1.26, 1.2], ["Si", -0.46, 2.73, 1.22], ["C", -2.5, -1.49, 1.31], ["N", 0.75, 0.91, -3.16], ["C", 2.78, -1.6, 1.35], ["Si", -3.1, 1.3, 1.16], ["Si", -2.04, 2.64, -1.24], ["N", -1.97, 2.29, 2.01]], "-1, not settled": [["N", 0.46, 0.82, -2.01], ["N", 1.99, 0.81, 0.7], ["N", -0.99, 1.91, 0.73], ["N", -0.26, -1.71, 1.8], ["C", -0.22, -2.63, 1.02], ["Si", 2.02, 0.7, 2.35], ["Si", -2.42, 2.11, -0.08], ["Si", -0.67, 1.92, -2.51], ["Si", -0.79, 2.07, 2.36], ["N", -2.21, 1.66, -1.75], ["N", 0.48, 1.11, 3.08], ["Si", 2.0, 0.61, -2.57], ["N", -0.21, -3.44, 0.09], ["Si", 3.01, 1.87, -0.08], ["N", 2.5, -1.02, -2.34], ["N", -3.62, 1.06, 0.65]], "-2, not settled": [["N", 0.44, 0.89, -2.02], ["N", 1.99, 0.89, 0.7], ["N", -0.98, 1.96, 0.72], ["N", -0.33, -1.55, 1.74], ["C", -0.27, -2.47, 0.97], ["Si", 2.02, 0.77, 2.35], ["Si", -2.42, 2.18, -0.07], ["Si", -0.79, 2.13, 2.35], ["Si", -0.67, 2.01, -2.51], ["N", -0.17, -3.31, 0.04], ["Si", 1.99, 0.69, -2.57], ["N", -2.22, 1.75, -1.76], ["N", 0.5, 1.2, 3.09], ["N", 2.5, -0.94, -2.35], ["Si", 3.01, 1.95, -0.07], ["N", -3.62, 1.12, 0.65]]}}}, "notes": {"on all the methods": ["Charges from +4 to −2 were calculated, in a supercell of 84 atoms whose images lie 10.9 Å apart. There, at one mean-value k-point, away from Γ, VASP relaxed 136 defect structures with PBEsol, and then, with r²SCAN, the best at each charge that the defect held. A relaxation stops, often at its first step in the second functional, once it is predicted to gain under 4 meV more in the first or 8 meV in the second (16 after its first step), and that gain is counted. One that runs out of steps may have up to 50 meV left. The size correction (after Kumagai and Oba) uses a static permittivity of 5.0 to 8.9 by axis. Of the structures in PBEsol, 64 began from random distortions, at charges of +4, +3, +1, 0, −1 and −2, and 19 of these came to no usable end. Where PBEsol left other forms near the best there, the lowest few were relaxed in r²SCAN too. Last, 17 in PBEsol began from the best structure of a nearby charge. That stage found no clearly lower state that is counted.", "At a charge of +4 it has moved so far that it is really an interstitial beside a vacancy.", "This Ca has no valence electron left to give once the defect's charge is −2, so at +4 the further holes are on the host's atoms.", "Only the nearest neighbours are listed, so longer bonds may be left out.", "Every value leaves out spin–orbit coupling, which in r²SCAN hardly changes the host's gap.", "The host was relaxed with its symmetry kept. On a coarser k-mesh that both codes took, VASP's gap with the supercell's PAW files differs from our DFT code's in HSE06 by +0.001 eV (+0.0%), and in DD-RSH-CAM by +0.026 eV (+0.4%).", "DD-RSH-CAM's share of exact exchange comes from the electronic permittivity in r²SCAN, and wasn't made self-consistent. Fitted to the screening in the random-phase approximation on r²SCAN's bands, its inverse range is 1.31 Å⁻¹.", "The search can still miss a lower structure. In 91 settled defects of a random sample, twelve further random starting structures at each charge that they held lowered the least energy at some Fermi level by over 0.1 eV in 11, in r²SCAN's first supercell. The median of those falls was 0.4 eV (17% of the gap), and the largest 1.9 eV. Counting unstable charges too, 27 of 424 states fell by over 0.1 eV. This record's values include no such further random structures.", "To scale any error here, 0.1 eV is 1.7% of this crystal's gap in HSE06. The tests and other runs of ours that the methods' notes cite mostly used earlier builds of the programs."], "on r²SCAN": ["Aligned by the mean electrostatic potential, HSE06's valence-band top lies 0.61 eV below r²SCAN's, and its conduction-band bottom 0.23 eV above r²SCAN's, whose gap is 4.94 eV with the supercell's settings. Unless it is said below, a deep level stays put while those edges move, so its depth changes by that edge's shift.", "With r²SCAN, VASP also relaxed the states that are stable or nearly so in a larger supercell, of 168 atoms whose images lie 13.9 Å apart, and corrected them likewise. That changed their energies by +0.20 eV at +4, +0.03 eV at +3, −0.10 eV at +1, +0.03 eV at −1 with the hole trapped and +0.09 eV at −2. The results include those changes, while the structures and the relaxation that follows a capture are the first cell's. Any other charge takes the change of the nearest one that was repeated without a trapped carrier. Counting from the valence-band top, the first cell alone gave (+4/+1) unsettled at 0.53 eV; (+1/−1) unsettled at 0.89 eV; (−1/−2) at 2.26 eV.", "The level (0/−1) isn't given: a further hole may well be held like the one before it, but this method can't show how deeply. At the level (−1/−2) the hole is localised on and around one N (one with 1 C and 1 Ca neighbours). Its energy is taken from the orbital that it empties, in the distorted cell with that orbital filled, since r²SCAN would spread it out, and moves with the valence-band top from r²SCAN to HSE06.", "At a charge of −2, it has 4 N at 2.25 to 2.36 Å and 1 C at 2.67 Å, where Si had 4 N at 1.69 to 1.73 Å, and lies 0.8 Å off the site, and one N atom has moved 1.7 Å away from the defect's site. At a charge of +1, with one unpaired electron and 56% of the atoms' spin on one N, it has 7 N at 2.33 to 2.83 Å and 1 C at 2.59 Å, where Si had 4 N at 1.69 to 1.73 Å (of which 1 N is now 3.37 Å away), and lies 1.9 Å off the site, and one N atom has moved 1.5 Å off its site, and two N have formed a bond of 1.40 Å. At a charge of +4, it has 5 N at 2.43 to 2.79 Å and 2 C at 2.68 to 2.81 Å, where Si had 4 N at 1.69 to 1.73 Å (of which 4 N are now 3.72 to 4.47 Å away), and lies 3.6 Å off the site, and 2 N atoms have moved 1.6 to 1.7 Å off their sites, and two N have formed a bond of 1.32 Å. At a charge of −1 the defect has the localised hole. 44% of its orbital is on one N, with 44% on another N nearby. The first N's bond to C, of 1.20 Å, hardly changes, and its bond to Ca, of 2.36 Å, lengthens by 0.14 Å.", "By these energies the crystal can't form from N₂ at 1000 K and 1 bar (−1.03 eV for N), so, of the growths that its competing phases allow, the one that needs the least of that gas is taken, whether or not it is the best. These energies put the crystal 82 meV per atom above its competing phases of other formulas, so it is taken as level with them, which narrows the chemical potentials' range or fixes them.", "At a charge of −1 the defect can capture an electron from the conduction-band bottom, which frees 3.45 eV. The atoms then move, by 1.5 amu^½ Å in mass-weighted distance, and give 0.68 eV to phonons, so the emission peaks at 2.78 eV. Of that relaxation, 0.24 eV is the correction for the cell's size, mostly for the ions' polarisation beyond it. The motion and its forces are only those within the cell. By the forces that set off that motion, the phonons' mean energy is 97 meV, and so the Huang–Rhys factor is 7.0. That makes the band 0.60 eV wide at half its height in the cold, and 0.62 eV at 300 K. The two states' parabolas cross 2.9 eV up, which is the classical barrier to capture without light. Any error in HSE06's gap passes into these energies. Stiff modes rule the phonons' mean energy, so the Huang–Rhys factor is a lower bound. The electron is taken from its band's edge, though by this method it first traps itself in this crystal, by 1.38 eV, which would lower the zero-phonon line by as much. In our tests of an earlier version of this method in GaN, emission peaks were 0.15 to 0.9 eV too low, or 4 to 26% of its gap.", "These further numbers aren't settled. States at a charge of +2 and 0 aren't counted, since this method can't put a further, loosely held hole on the same footing as the trapped first one. If they are counted, then by r²SCAN's own states, at +4, +3, +2, +1, 0, −1 and −2, without the trapped one, (+4/+1) lies 0.43 eV above the valence-band top, the metastable (+3/+2) lies 0.62 eV above the valence-band top, (+1/0) lies 0.85 eV above the valence-band top and (0/−1) lies 1.50 eV above the valence-band top.", "By this method a hole also traps itself in the perfect crystal, by 0.30 eV, so no more than the rest of its depth binds it to the defect. Whether a charge more positive than 0 is stable isn't known, since that turns on an energy that this method can't give.", "These numbers aren't settled, and are only for information. The charges that came out stable are +4, +1, −1 and −2. With the Fermi level at the valence-band top, the formation energy came out at 3.29 eV at a charge of +4, 4.08 eV at +3, 4.58 eV at +1 and 6.24 eV or less at 0. A bound isn't a run's energy, but that of the next charge with a weakly bound carrier added. Counted from the valence-band top, the runs put the level (+4/+1) at 0.43 eV and the level (+1/−1) at 0.95 eV.", "With the Fermi level less than 1.37 eV below the conduction-band bottom its energy is below zero, so it would form until it had pushed the Fermi level back. No growth is in equilibrium with so unstable a crystal. ", "The supercell's shape and volume were held, and the strain around this Ca reaches its images, so the formation energies may be too high or too low.", "HSE06 often makes so wide a gap too narrow, by a few tenths of an eV or, in the widest, by over 2 eV, so levels may lie further from one edge or both than is given, and one just inside the true gap may be missed. The edges' error also passes into the formation energies of charged states, and of those with a shallow or localised carrier.", "The chemical potentials rest on energies at 0 K in r²SCAN, by our DFT code, of the elements, the host and any competing phases, each relaxed within its symmetry and searched for lower magnetic states in small cells. Those phases were picked from lists of known and predicted crystals by earlier calculations and learned potentials' estimates, so one may have been missed. Unmeasured cells that seem to be only the host with a little of the guest weren't counted."], "on HSE06": ["Our DFT code then relaxed the perfect cell and eight of the defect's structures in HSE06, on the same lattice. The perfect cell's atoms moved by up to 0.01 Å, which gained 0.07 eV, and the defect's structures were given the same moves beforehand. The valence-band top and the gap of 5.78 eV are HSE06's by our DFT code for the crystal's own cell, whose atoms were relaxed likewise, but on a k-mesh and with its symmetry kept. That widened the gap by 0.01 eV.", "At each structure's end our DFT code searched for a lower electronic state, with the net spin free. The atoms were held in that search, so it can miss a state that is lower only once they have moved. At a charge of +2 the state that counts is that search's, with opposed moments and no net spin, and lies 0.77 eV below the state with no net spin from which the search began, which is part of its gain on relaxing.", "With r²SCAN, VASP also relaxed the states that are stable or nearly so in a larger supercell, of 168 atoms whose images lie 13.9 Å apart, and corrected them likewise. That changed their energies by +0.20 eV at +4, +0.03 eV at +3, −0.10 eV at +1, +0.03 eV at −1 and +0.09 eV at −2. HSE06 wasn't run in that cell, and its energies at those charges are given the same changes. Any other charge takes the change of the nearest one that was repeated without a trapped carrier. Where its own hole is spread and not trapped, that state takes the change of the one without it.", "As the Fermi level rises through the gap, the defect's charge goes from +4 to +1, then 0, then −1, then −2. (+4/+1) lies 0.56 eV above the valence-band top and 5.23 eV below the conduction-band bottom. It takes more than one electron at once (negative U), and there the charge +3 lies 0.30 eV higher and +2 lies 0.60 eV higher. (+1/0) lies 1.04 eV above the valence-band top and 4.74 eV below the conduction-band bottom. (0/−1) lies 1.24 eV above the valence-band top and 4.54 eV below the conduction-band bottom. (−1/−2) lies 1.68 eV above the valence-band top and 4.11 eV below the conduction-band bottom.", "Counting from the valence-band top, the study from r²SCAN's energies, in HSE06's gap of 5.77 eV on r²SCAN's structure, has (+4/+1) unsettled at 0.43 eV; (+1/−1) unsettled at 0.95 eV; (−1/−2) at 2.32 eV. That study's energy at a charge of −1 isn't plain r²SCAN's, whose self-interaction tends to spread a carrier. The trapped hole's energy is taken from its orbital, as calculated in the same structure without that carrier. Not all of that study's levels are settled.", "At a charge of −2, it has 4 N at 2.25 to 2.34 Å and 1 C at 2.67 Å, where Si had 4 N at 1.69 to 1.73 Å and 1 C at 2.87 Å, and lies 0.8 Å off the site, and one N atom has moved 1.7 Å away from the defect's site. At a charge of −1, with one unpaired electron and 66% of the atoms' spin on one N, it has 5 N at 2.26 to 2.71 Å and 1 C at 2.55 Å, where Si had 4 N at 1.69 to 1.73 Å, and lies 1.1 Å off the site, and one N atom has moved 1.8 Å away from the defect's site. At a charge of 0, with two unpaired electrons and 68% of the atoms' spin on two N, it has 5 N at 2.26 to 2.64 Å and 1 C at 2.51 Å, where Si had 4 N at 1.69 to 1.73 Å, and lies 1.2 Å off the site, and one N atom has moved 1.8 Å away from the defect's site. At a charge of +1, with one unpaired electron and 65% of the atoms' spin on one N, it has 6 N at 2.33 to 2.68 Å and 1 C at 2.60 Å, where Si had 4 N at 1.69 to 1.73 Å (of which 1 N is now 3.37 Å away), and lies 1.8 Å off the site, and one N atom has moved 1.5 Å off its site, and two N have formed a bond of 1.39 Å. At a charge of +4, it has 5 N at 2.42 to 2.75 Å and 2 C at 2.67 to 2.81 Å, where Si had 4 N at 1.69 to 1.73 Å (of which 4 N are now 3.69 to 4.44 Å away), and lies 3.6 Å off the site, and 2 N atoms have moved 1.6 to 1.8 Å off their sites, and two N have formed a bond of 1.30 Å.", "The defect's own relaxation in HSE06 gained 0.04 eV at +4, 0.04 eV at +3, 0.84 eV at +2, 0.06 eV at +1, 0.13 eV at 0, 0.09 eV at −1 and 0.04 eV at −2. With self-interaction taken out, the study in r²SCAN traps a hole 2.32 eV from the valence-band top, at a charge of −1. Methods can differ by half an eV or more on such a carrier, even on one structure.", "At a charge of −1 the defect can capture an electron from the conduction-band bottom, which frees 4.11 eV. The atoms then move, by 5.3 amu^½ Å in mass-weighted distance, and give 1.13 eV to phonons, so the emission peaks at 2.97 eV. Of that relaxation, 0.29 eV is the correction for the cell's size, mostly for the ions' polarisation beyond it. The motion and its forces are only those within the cell. By the forces that set off that motion, the phonons' mean energy is 91 meV. That makes the band 0.76 eV wide at half its height in the cold, and 0.78 eV at 300 K. The two states' parabolas cross 2.0 eV up, which is the classical barrier to capture without light. Any error in HSE06's gap passes into these energies. Stiff modes rule the phonons' mean energy, and far softer ones the atoms' motion, so that Huang–Rhys factor can't be trusted. This hybrid's light, as it's calculated here, wasn't checked against measurement.", "The charge 0 is stable by only 0.10 eV, which is within this method's error, so it may not be stable at all. In the study in r²SCAN, the last hole at a charge of +4 is bound hardly more deeply, if at all, than one that traps itself in the perfect crystal, which gains 0.30 eV with its self-interaction avoided. So it may belong or pass to the host, and that charge may not be stable. HSE06 often makes so wide a gap too narrow, by a few tenths of an eV or, in the widest, by over 2 eV, so levels may lie further from one edge or both than is given, and one just inside the true gap may be missed.", "The search can miss holes that are trapped on separate anions, and the hybrid was given a further start for them only where its notes say so, on one choice of atoms. So a state with several holes may lie lower than any here, by some tenths of an eV or more, which would move or add levels on the valence band's side."], "on DD-RSH-CAM": ["Our DFT code then relaxed the perfect cell and nine of the defect's structures in DD-RSH-CAM, on the same lattice. The perfect cell's atoms moved by up to 0.05 Å, which gained 0.36 eV, and the defect's structures were given the same moves beforehand. The valence-band top and the gap of 7.46 eV are DD-RSH-CAM's by our DFT code for the crystal's own cell, whose atoms were relaxed likewise, but on a k-mesh and with its symmetry kept. That widened the gap by 0.04 eV. DD-RSH-CAM's share of exact exchange falls from 100% at short range to 30% at long range, which is the inverse of the crystal's electronic permittivity, and is half way between at 0.4 Å.", "At each structure's end our DFT code searched for a lower electronic state, with the net spin free. The atoms were held in that search, so it can miss a state that is lower only once they have moved. At a charge of +2 the state that counts is that search's, with opposed moments and no net spin, and lies 1.67 eV below the state with no net spin from which the search began, which is part of its gain on relaxing.", "At a charge of +1 the defect was also relaxed from this hybrid's state at a charge of 0, with a further hole put on another N nearby, which gave the state that counts, whose gain on relaxing is from there. It takes the larger supercell's change at 0, whatever is said of its own charge.", "With r²SCAN, VASP also relaxed the states that are stable or nearly so in a larger supercell, of 168 atoms whose images lie 13.9 Å apart, and corrected them likewise. That changed their energies by +0.20 eV at +4, +0.03 eV at +3, −0.10 eV at +1, +0.03 eV at −1 and +0.09 eV at −2. DD-RSH-CAM wasn't run in that cell, and its energies at those charges are given the same changes. Any other charge takes the change of the nearest one that was repeated without a trapped carrier. Where its own hole is spread and not trapped, that state takes the change of the one without it.", "As the Fermi level rises through the gap, the defect's charge goes from +4 to +1, then 0, then −1, then −2. (+4/+1) lies 1.27 eV above the valence-band top and 6.19 eV below the conduction-band bottom. It takes more than one electron at once (negative U), and there the charge +3 lies 0.30 eV higher and +2 lies 0.47 eV higher. (+1/0) lies 1.42 eV above the valence-band top and 6.03 eV below the conduction-band bottom. (0/−1) lies 2.26 eV above the valence-band top and 5.20 eV below the conduction-band bottom. (−1/−2) lies 2.67 eV above the valence-band top and 4.79 eV below the conduction-band bottom.", "Counting from the valence-band top, the study from r²SCAN's energies, in HSE06's gap of 5.8 eV, has (+4/+1) unsettled at 0.43 eV; (+1/−1) unsettled at 0.95 eV; (−1/−2) at 2.32 eV. That puts (−1/−2) 3.45 eV below HSE06's conduction-band bottom. That study's energy at a charge of −1 isn't plain r²SCAN's, whose self-interaction tends to spread a carrier. The trapped hole's energy is taken from its orbital, as calculated in the same structure without that carrier. Not all of that study's levels are settled.", "At a charge of −2, it has 4 N at 2.23 to 2.32 Å, where Si had 4 N at 1.69 to 1.73 Å, and lies 0.7 Å off the site, and one N atom has moved 1.6 Å away from the defect's site. At a charge of −1, with one unpaired electron and 75% of the atoms' spin on one N, it has 4 N at 2.24 to 2.45 Å and 1 C at 2.61 Å, where Si had 4 N at 1.69 to 1.73 Å, and lies 1.0 Å off the site, and one N atom has moved 1.7 Å away from the defect's site. At a charge of 0, with two unpaired electrons and 76% of the atoms' spin on two N, it has 5 N at 2.24 to 2.69 Å and 1 C at 2.55 Å, where Si had 4 N at 1.69 to 1.73 Å, and lies 1.1 Å off the site, and one N atom has moved 1.7 Å away from the defect's site. At a charge of +1, with three unpaired electrons and 76% of the atoms' spin on three N, it has 5 N at 2.31 to 2.69 Å and 1 C at 2.51 Å, where Si had 4 N at 1.69 to 1.73 Å, and lies 1.1 Å off the site, and one N atom has moved 1.7 Å away from the defect's site. At a charge of +4, it has 5 N at 2.43 to 2.75 Å and 2 C at 2.66 to 2.78 Å, where Si had 4 N at 1.69 to 1.73 Å (of which 4 N are now 3.66 to 4.40 Å away), and lies 3.6 Å off the site, and 2 N atoms have moved 1.5 to 1.8 Å off their sites, and two N have formed a bond of 1.28 Å.", "At a charge of +2 it can rearrange, but the best such structure that was found misses being stable by 0.47 eV where it comes nearest: it has 7 N at 2.45 to 2.81 Å, 1 C at 2.57 Å and 1 Si at 2.94 Å, where Si had 4 N at 1.69 to 1.73 Å and 1 Si at 2.95 Å (of which 1 N is now 3.47 Å away), and lies 2.0 Å off the site, and one N atom has moved 1.4 Å off its site, and two N have formed a bond of 1.40 Å.", "The defect's own relaxation in DD-RSH-CAM gained 0.33 eV at +4, 0.29 eV at +3, 2.02 eV at +2, 0.46 eV at +1, 0.48 eV at 0, 0.35 eV at −1 and 0.18 eV at −2. With self-interaction taken out, the study in r²SCAN traps a hole 2.32 eV from the valence-band top, at a charge of −1. Methods can differ by half an eV or more on such a carrier, even on one structure.", "At a charge of −1 the defect can capture an electron from the conduction-band bottom, which frees 4.79 eV. The atoms then move, by 4.3 amu^½ Å in mass-weighted distance, and give 1.29 eV to phonons, so the emission peaks at 3.49 eV. Of that relaxation, 0.29 eV is the correction for the cell's size, mostly for the ions' polarisation beyond it. The motion and its forces are only those within the cell. By the forces that set off that motion, the phonons' mean energy is 97 meV. That makes the band 0.83 eV wide at half its height in the cold, and 0.85 eV at 300 K. The two states' parabolas cross 2.4 eV up, which is the classical barrier to capture without light. Any error in DD-RSH-CAM's gap passes into these energies. Stiff modes rule the phonons' mean energy, and far softer ones the atoms' motion, so that Huang–Rhys factor can't be trusted. This hybrid's light, as it's calculated here, wasn't checked against measurement.", "In the study in r²SCAN, the last hole at a charge of +4 is bound hardly more deeply, if at all, than one that traps itself in the perfect crystal, which gains 0.30 eV with its self-interaction avoided. So it may belong or pass to the host, and that charge may not be stable.", "The search can miss holes that are trapped on separate anions, and the hybrid was given a further start for them only where its notes say so, on one choice of atoms. So a state with several holes may lie lower than any here, by some tenths of an eV or more, which would move or add levels on the valence band's side.", "A further hole began with its spin parallel to the others. "]}, "run_times": ["HSE06 single point, with a search for lower states, in our DFT code, 2 runs (84 atoms): 105 to 262 s each on 8 vCPUs (AMD EPYC).", "HSE06 relaxation, with a search for lower states, in our DFT code, 9 runs (84 atoms): 236 to 2,611 s each on 8 vCPUs (AMD EPYC, Intel Xeon).", "HSE06 band edges of the host in our DFT code (14 atoms): 15 s on 16 vCPUs (AMD EPYC).", "HSE06 relaxation of the host's own cell in our DFT code (14 atoms): 46 s on 8 vCPUs (Intel Xeon).", "HSE06 band edges of the host in our DFT code (14 atoms): 40 s on 8 vCPUs (AMD EPYC).", "DD-RSH-CAM single point, with a search for lower states, in our DFT code, 2 runs (84 atoms): 155 to 283 s each on 8 vCPUs (AMD EPYC).", "DD-RSH-CAM relaxation, with a search for lower states, in our DFT code, 11 runs (84 atoms): 471 to 6,178 s each on 8 vCPUs (AMD EPYC, Intel Xeon).", "DD-RSH-CAM band edges of the host in our DFT code (14 atoms): 22 s on 16 vCPUs (AMD EPYC).", "DD-RSH-CAM relaxation of the host's own cell in our DFT code (14 atoms): 86 s on 8 vCPUs (AMD EPYC).", "DD-RSH-CAM band edges of the host in our DFT code (14 atoms): 120 s on 8 vCPUs (Intel Xeon).", "HSE06 single point of a reference in our DFT code, 2 runs (1 to 2 atoms): 13 to 14 s each on 8 vCPUs (AMD EPYC).", "r²SCAN single point, with a search for lower states, in our DFT code, 5 runs (84 atoms): 35 to 127 s each on 8 vCPUs (AMD EPYC, Intel Xeon).", "r²SCAN single point of a reference in our DFT code, 2 runs (1 to 2 atoms): 3 s each on 8 vCPUs (AMD EPYC)."]}